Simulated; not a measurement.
{"formula": "V2IBr5", "space_group": "P1", "property": "effective masses", "method": {"name": "r²SCAN+U+rVV10 without spin–orbit coupling or phonons, as the bare bands' conductivity masses, averaged over each edge's carriers at 300 K", "program": "The DFT code and BoltzTraP2 26.3.1"}, "notes": ["A carrier's mass is the harmonic mean over directions.", "The distance to the next band is the least at one k-point, among the states within 0.1 eV of the edge.", "Spin–orbit coupling on its heavy atoms can change the masses markedly.", "The moments are held in their order, which a real crystal may have lost at 300 K. Another order, even of nearly the same energy, can halve or double a heavy mass.", "Values are capped at 50 mₑ. A heavier mass is only rough, and the interpolation's noise can make it far too light.", "These masses can depend strongly on the U, and with the same U two codes differed by a quarter in one of our tests. Real carriers in such a crystal may hop as small polarons, which are left out.", "The remaining notes are on the crystal's structure and ground state.", "In our tests on five chlorides and bromides, the gap in r²SCAN with a U was up to 1.5 eV too narrow.", "r²SCAN+U+rVV10 can choose the wrong magnetic order, or give one to a crystal that really has none.", "With a U, an order of the d orbitals can distort a crystal far more than it really does."], "caution": "Some of these results are doubtful; see the notes after them.", "values": {"electron_mass_mₑ": 44, "electron_masses_by_direction_mₑ": {"at 3° from b": 23, "at 25° from [111]": "over 50", "at 27° from the normal to the ab plane": "over 50"}, "electron_density_of_states_mass_mₑ": 19, "effective_density_of_conduction_states_at_300_K_per_cm3": 2.2e+21, "distance_to_the_next_conduction_band_of_its_spin_eV": 0.01, "hole_mass_mₑ": 4.7, "hole_masses_by_direction_mₑ": {"at 8° from b": 3.7, "at 11° from the normal to the bc plane": 4.6, "at 13° from the normal to the ab plane": 6.5}, "hole_density_of_states_mass_mₑ": 6.9, "effective_density_of_valence_states_at_300_K_per_cm3": 4.6e+20, "distance_to_the_next_valence_band_of_its_spin_eV": 0.01}, "structure": {"cell": {"a": 6.264, "b": 6.576, "c": 6.584, "alpha": 118.43, "beta": 90.86, "gamma": 90.09}, "sites": [["V", "1a", 0, 0, 0], ["V", "1a", 0.4955, 0.9993, 0.0002], ["I", "1a", 0.7441, 0.3336, 0.333], ["Br", "1a", 0.243, 0.9877, 0.3003], ["Br", "1a", 0.2477, 0.2998, 0.9892], ["Br", "1a", 0.2516, 0.6976, 0.698], ["Br", "1a", 0.747, 0.7007, 0.0082], ["Br", "1a", 0.7521, 0.0084, 0.701]], "relaxed_in": "r²SCAN+U+rVV10 (U = 1 eV on V)", "starting_structure": "a calculated one from the Open Quantum Materials Database"}, "ground_state": {"method": "r²SCAN+U+rVV10", "program": "dft", "energy_above_hull_meV_per_atom": 41, "magnetic_order": "antiferromagnetic"}, "notes_on_the_results": {"notes": ["Electrons: 23.1 mₑ at 3° from b, 62 at 25° from [111] and 110 at 27° from the normal to the ab plane, with a harmonic mean of 44.0. Their density-of-states mass, with all bands and valleys, is 19.4 mₑ. At the edge's own wavevector, the next band of its spin lies 0.01 eV higher. Among the states within 0.1 eV of the edge, that vertical distance is no smaller.", "The gap of these bands, 1.25 eV, is well under HSE06's, 2.24, but HSE06 can overstate the gaps of such compounds, so either may be the nearer.", "The magnetic cell is twice as large as the crystal's primitive cell. That folds the bands, so the next band can be the same one, brought from another wavevector.", "The remaining notes are on the crystal's structure and ground state.", "The crystal's structure is within 0.1 Å of space group Cm.", "The crystal's relaxation began in space group Amm2 with 8 atoms in the primitive cell, and didn't keep that symmetry."], "on_the_method": {"known_error": "We have no test on magnets or on bands as narrow as its electrons' and holes', whose masses depend strongly on the functional and the U, and whose real carriers often hop as small polarons."}}, "run_times": {"this_property": ["r²SCAN+U+rVV10 single point with band energies, 6 runs (16 atoms, 90 k-points, spin-polarised): from 13 s (bands at 1 k-point) to 2.1 min (bands at 320 k-points) on 16 vCPUs, summing to 6.7 min.", "BoltzTraP2, band interpolation and Boltzmann transport (16 atoms, 18 bands, 591 irreducible k-points): 9 s on 4 vCPUs (Intel Xeon).", "Together these used 1.8 vCPU-hours."]}}